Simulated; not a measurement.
{"formula": "SrRh6Ge4", "space_group": "P-6m2", "property": "orbital make-up of the electronic states", "method": {"name": "r²SCAN, with Löwdin's projections of the states", "program": "our DFT code", "known_error": "In our tests on 61 crystals, our DFT code and VASP agreed within 0.05 eV on a centre and 1 point on a share nine times in ten, but another choice of orbitals often changes a share by 10 to 60% of itself, and typically moves a centre by 0.1 eV, or by 0.3 for an early metal's d and 0.7 for a metal's p."}, "notes": ["Our DFT code projects the states on free atoms' orbitals, made orthogonal by Löwdin's method, and our own script averages over energy, so counts and shares are approximate.", "A shell's centre is the mean energy of the middle 80% of its filled states, over all its element's atoms, and its marks are the means around their 10% and 90% points. Its count includes its share of the bonds, so a formally empty shell has one too.", "Energies are from the Fermi level, and states are counted down to −12 eV, or −17 for Ge 4s and Ge 4p. A shell may have gaps between its marks, so its centre is a mean and needn't be a level. Weight in a distant band can pull a mark far out, and the centre too.", "Densities of states are of both spins, and are converged to about 5%, except beside narrow peaks and in dips. Those at the Fermi level are averaged over about 0.1 eV, so beside a steep edge they take in its tail.", "The rest of the states lies in shells that aren't named, such as most elements' outer s, or in no orbital, as between the atoms. Most metals' empty p shells aren't projected on, so their neighbours' counts and shares take in part of that weight.", "The empty d shell of Sr is projected on for the shares, and not for the counts.", "The d shell of Sr is wide enough to take in part of the neighbours' states, so its weight at the Fermi level can be too high."], "structure": {"cell": {"a": 7.186, "c": 3.867}, "sites": [["Sr", "1a", 0, 0, 0], ["Rh", "3j", 0.5335, 0.4665, 0], ["Rh", "3k", 0.2022, 0.7978, 0.5], ["Ge", "1c", "1/3", "2/3", 0], ["Ge", "3k", 0.8004, 0.1996, 0.5]], "relaxed_in": "r²SCAN", "starting_structure": "a calculated one from the Open Quantum Materials Database"}, "values": {"filled_shells": {"Rh 4d": {"electrons_per_atom": 8.4, "centre_eV": -2.49, "lower_mark_eV": -4.8, "upper_mark_eV": -0.8}, "Ge 4s": {"electrons_per_atom": 1.4, "centre_eV": -9.26, "lower_mark_eV": -11.0, "upper_mark_eV": -4.4}, "Ge 4p": {"electrons_per_atom": 2.7, "centre_eV": -3.89, "lower_mark_eV": -6.2, "upper_mark_eV": -1.2}}, "states_at_the_fermi_level_per_eV_per_atom": 0.38, "mean_states_per_eV_per_atom_in_ranges_from_the_fermi_level": {"−1.5 to 0 eV": 1.05, "−0.3 to 0 eV": 0.47, "0 to 0.3 eV": 0.33, "0 to 1.5 eV": 0.35}, "shares_at_the_fermi_level_percent": {"Rh 4d": 73, "Ge 4p": 13, "Ge 4s": 5, "Sr 4d": 5, "the rest": 4}, "states_at_the_fermi_level_per_eV_per_atom_of_its_element": {"Sr 4d": 0.19, "Rh 4d": 0.5, "Ge 4s": 0.049, "Ge 4p": 0.14}}, "ground_state": {"method": "r²SCAN", "program": "our DFT code", "energy_above_hull_meV_per_atom": 0, "magnetic_order": "none"}, "notes_on_the_results": {"notes": ["Within 1.5 eV of the Fermi level the density of states, per eV and atom and averaged over about 0.1 eV, is highest (1.93) at the lower end of that range. Within 1.5 eV of the Fermi level it is lowest (0.25) at +1.30 eV."]}, "run_times": {"this_property": ["Our DFT code, r²SCAN single point with density of states, 2 runs (11 atoms, 324 k-points, 2,057-point k-mesh for the density of states): 30 s each on 16 vCPUs (AMD EPYC).", "Of these, the runs added for the analysis of the shells (methods run: r²SCAN) used 8.0 vCPU-minutes.", "Of these, the runs added for the analysis of the Fermi level (methods run: r²SCAN) used 8.0 vCPU-minutes.", "A calculation may also rest on runs that weren't added for it."]}}